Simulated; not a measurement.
{"formula": "AgCuInGaTe4", "space_group": "I-4", "property": "electronic permittivity and Born charges", "method": {"name": "HSE06 perturbation theory, with the ions held, on the structure from r²SCAN+rVV10", "program": "dft", "known_error": "In our tests of HSE06 on 19 crystals without moments, the electronic permittivity was typically 2% from the measured one, and at worst 35% too low."}, "notes": ["The structure's stability wasn't tested in HSE06.", "The values leave out spin–orbit coupling.", "The remaining notes are on the crystal's structure and ground state.", "r²SCAN+rVV10 puts Cu's and Ag's filled d levels too high, so such a compound's gap is typically 0.6 to 1.1 eV too narrow, and can close.", "With spin–orbit coupling a gap in r²SCAN+rVV10 is usually too narrow, so it needn't be nearer the real one than the gap without."], "caution": "Some of these results are doubtful; see the notes after them.", "values": {"electronic_permittivity": null, "refractive_index": null, "principal_refractive_indices": null, "birefringence": null, "reflectance_below_the_gap": null, "electronic_polarisability_Å3_per_formula_unit": null, "electronic_permittivity_tensor": null, "born_charges_e": null}, "structure": {"cell": {"a": 6.258, "c": 12.247}, "sites": [["Ag", "2a", 0, 0, 0], ["Cu", "2c", 0, 0.5, 0.25], ["In", "2d", 0, 0.5, 0.75], ["Ga", "2b", 0, 0, 0.5], ["Te", "8g", 0.224, 0.2581, 0.3744]], "relaxed_in": "r²SCAN+rVV10", "starting_structure": "a calculated one from the Materials Project"}, "ground_state": {"method": "r²SCAN+rVV10", "program": "dft", "energy_above_hull_meV_per_atom": 5, "magnetic_order": "none"}, "notes_on_the_results": {"notes": ["The numbers that follow are only as calculated, and are too unsure to count as results. The response to a field didn't converge with the k-points of our usual mesh, and no finer one was run.", "Electronic permittivity ε∞, with the ions held: 8.40 in the plane of a and b and 8.31 along c, with a mean of 8.37. Well below the gap and above the vibrations, the mean gives a refractive index of 2.894, and the birefringence is 0.015, with the lower index for a field along c.", "Born charges in e, as means over directions: Ag +1.04, Cu +0.89, In +2.80, Ga +2.58 (principal values +2.43, +2.43 and +2.89), Te −1.83 (principal values −2.44, −1.61 and −1.44).", "Where the gap without exact exchange is narrow or closed, as it is here, HSE06's electronic permittivity can be far off."]}, "run_times": {"this_property": ["HSE06 single point (8 atoms, 32 k-points): 54 s on 16 vCPUs (AMD EPYC).", "HSE06 DFPT permittivity and Born charges with their ground state (8 atoms, 32 k-points): 10 min on 16 vCPUs (AMD EPYC).", "Together these used 3.0 vCPU-hours."]}}